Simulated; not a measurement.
{"formula": "Mg2ZnO3", "space_group": "P-3m1", "property": "orbital make-up of the electronic states", "method": {"name": "r²SCAN, with Löwdin's projections of the states", "program": "our DFT code", "known_error": "In our tests on 61 crystals, our DFT code and VASP agreed within 0.05 eV on a centre and 1 point on a share nine times in ten, but another choice of orbitals often changes a share by 10 to 60% of itself, and typically moves a centre by 0.1 eV, or by 0.3 for an early metal's d and 0.7 for a metal's p."}, "notes": ["Our DFT code projects the states on free atoms' orbitals, made orthogonal by Löwdin's method, and our own script averages over energy, so counts and shares are approximate.", "A shell's centre is the mean energy of the middle 80% of its filled states, over all its element's atoms, and its marks are the means around their 10% and 90% points. Its count includes its share of the bonds, so a formally empty shell has one too.", "What a shell has below the lowest energy that is counted, as in the 2s bands of N, O and F, is left out, so its count can be short.", "In our tests against measurement (in arXiv:1505.05245 and arXiv:2007.11150), r²SCAN put the d states of Zn and Cd 1.6 to 3.2 eV too high.", "Energies are from the valence-band top, and states are counted down to −12 eV, or −17 for Zn 3d. A shell may have gaps between its marks, so its centre is a mean and needn't be a level. Weight in a distant band can pull a mark far out, and the centre too.", "The shares of the highest filled and the lowest empty state are means over any states that are degenerate with them. Those within 0.3 eV can differ, since a flatter band nearby can outweigh that state.", "The remaining notes are on the crystal's structure and ground state.", "The gap in r²SCAN is typically 20 to 30% too narrow, by our tests."], "caution": "Some of these results are doubtful; see the notes after them.", "values": {"filled_shells": {"Zn 3d": {"electrons_per_atom": 9.9, "centre_eV": -4.31, "lower_mark_eV": -5.3, "upper_mark_eV": -2.1}, "O 2p": {"electrons_per_atom": 5.5, "centre_eV": -2.3, "lower_mark_eV": -4.9, "upper_mark_eV": -0.5}}, "shares_within_0.3_eV_of_the_valence_band_top_percent": {"O 2p": 84, "Zn 3d": 14, "the rest": 2}, "shares_within_0.3_eV_of_the_conduction_band_bottom_percent": {"O 2p": 9, "the rest": 91}, "shares_of_the_highest_filled_state_percent": {"O 2p": 86, "Zn 3d": 13, "the rest": 1}, "shares_of_the_lowest_empty_state_percent": {"O 2p": 6, "the rest": 94}}, "structure": {"cell": {"a": 2.991, "c": 7.307}, "sites": [["Mg", "2d", "1/3", "2/3", 0.3341], ["Zn", "1a", 0, 0, 0], ["O", "1b", 0, 0, 0.5], ["O", "2d", "1/3", "2/3", 0.8283]], "relaxed_in": "r²SCAN", "starting_structure": "a calculated one from the Materials Project"}, "ground_state": {"method": "r²SCAN", "program": "our DFT code", "energy_above_hull_meV_per_atom": 34, "magnetic_order": "none"}, "notes_on_the_results": {"notes": ["The rest of the states lies in shells that aren't named, such as most elements' outer s, or in no orbital, as between the atoms. At the conduction-band bottom it is so large that the named shells are a poor description. Most metals' empty p shells aren't projected on, so their neighbours' counts and shares take in part of that weight.", "The remaining notes are on the crystal's structure and ground state.", "Learned potentials relaxed some other structures of this formula and put them higher, and DFT didn't calculate them, so one may still be lower."]}, "run_times": {"this_property": ["Our DFT code, r²SCAN single point with density of states (6 atoms, 400 k-points, 3,528-point k-mesh for the density of states): 9 s on 4 vCPUs (AMD EPYC)."]}}